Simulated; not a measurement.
{"formula": "Sc6N5", "space_group": "C2/m", "property": "Bader charges", "method": {"name": "r²SCAN, with Bader's analysis of the density", "program": "our DFT code", "known_error": "In our tests on over 100 crystals, our DFT code's and VASP's mean charges of an element differed by 0.01 e in the median, and by about 0.3 e at most, in perchlorates, where our DFT code's match a calculation with all the electrons."}, "notes": ["A Bader charge is not an oxidation state: in a salt it's usually smaller, and in an alloy it also counts how the atoms share the space.", "Our own script averages the atoms' charges, and gives any maximum of the density on a bond between two like atoms of a non-metal or metalloid to those atoms.", "Electrons between the atoms, as in an electride, count as an atom's unless the density has a maximum there."], "values": {"mean_charges_e": {"Sc": 1.73, "N": -1.94}, "mean_basin_volumes_Å3": {"Sc": 9.9, "N": 14.5}, "electrons_outside_the_atoms_per_formula_unit": 0.67}, "structure": {"cell": {"a": 5.537, "b": 9.57, "c": 5.535, "beta": 109.65}, "sites": [["Sc", "4i", 0.2388, 0, 0.7618], ["Sc", "8j", 0.2411, 0.1741, 0.2462], ["N", "2a", 0, 0, 0], ["N", "4g", 0, 0.3333, 0], ["N", "4h", 0, 0.1668, 0.5]], "relaxed_in": "r²SCAN", "starting_structure": "a calculated one, made by putting other elements into a structure from the Materials Project or the Crystallography Open Database and relaxing it with the learned potential PET-OMat"}, "ground_state": {"method": "r²SCAN", "program": "our DFT code", "energy_above_hull_meV_per_atom": 0, "magnetic_order": "none"}, "notes_on_the_results": {"notes": ["The density has maxima away from the nuclei, whose 0.67 electrons per formula unit belong to no atom.", "The basins leave out 4% of the cell, where the density is under 0.001 electrons per bohr³ or belongs to no atom."]}, "run_times": {"this_property": ["Our DFT code, r²SCAN single point with Bader charges (11 atoms, 9×9×9 k-mesh): 12 s on 16 vCPUs (Intel Xeon)."]}}